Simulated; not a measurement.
{"formula": "MgRh2SnO6", "space_group": "R3", "property": "surface energy and band edges", "of": {"face": "(1 0 -1 1)", "terminations": ["half a plane of O, with Mg at 0.44 Å, O at 0.85 Å and O at 1.26 Å beneath it as cut", "half a plane of O, with Rh at 0.43 Å, O at 0.88 Å, O at 1.31 Å and Sn at 1.71 Å beneath it as cut"]}, "method": {"name": "r²SCAN on a slab, with HSE06 for the band edges that are marked so", "program": "dft", "known_error": "In our tests on ten faces, ionisation energies were on average 0.4 eV off in HSE06 and 0.8 in r²SCAN, and up to 1.1 and 1.7 too low (MgO), and seven faces' affinities 0.3 and 0.4 eV off on average, and up to 0.9 and 1.2; the surface energy is untested."}, "notes": ["The band edges given are the crystal's own.", "The surface stress is rough: in our test on one face of a metal, it went from 0.8 to 1.9 N/m with the mesh and the thickness.", "The cut leaves half of one plane on each side, and a face that ends in a whole plane can have very different values.", "The slab's two sides differ, so its energy and stress are their means, and any pair of numbers is in the order of the terminations.", "The slab is bare and stoichiometric. A learned potential (PET-OMat) chose its cut and starting positions, from which r²SCAN relaxed it, with its middle held. A reconstruction may have been missed.", "The values leave out spin–orbit coupling.", "The remaining notes are on the crystal's structure and ground state.", "In our tests on compounds of Rh, Ir, Pd, Pt or Au with oxygen or a halogen, the gap in r²SCAN was typically 30 to 50% narrower than HSE06's, which may itself be too wide."], "caution": "Some of these results are doubtful; see the notes after them.", "values": {"mean_surface_energy_J_per_m2": 2.19, "ionisation_energy_eV": [4.86, 5.8], "electron_affinity_eV": [3.28, 4.22], "ionisation_energy_hse06_eV": [5.51, 6.65], "electron_affinity_hse06_eV": [2.45, 3.6], "work_function_eV": [4.57, 5.51], "mean_tensile_surface_stress_averaged_over_directions_N_per_m": -0.7, "outer_atoms_move_out_from_slab_middle_A": [{"O": -0.26}, {"O": 0.01}]}, "structure": {"cell": {"a": 5.208, "c": 13.91}, "sites": [["Mg", "3a", 0, 0, 0], ["Rh", "3a", 0, 0, 0.2031], ["Rh", "3a", 0, 0, 0.7028], ["Sn", "3a", 0, 0, 0.5009], ["O", "9b", 0.0363, 0.6701, 0.2721], ["O", "9b", 0.0356, 0.3656, 0.7731]], "relaxed_in": "r²SCAN", "starting_structure": "a calculated one from the Alexandria database", "slab": {"atoms": 100, "thickness_A": 21.5, "surface_cell": {"a": 5.21, "b": 9.75, "gamma": 90.0}}}, "ground_state": {"method": "r²SCAN", "program": "dft", "energy_above_hull_meV_per_atom": 19, "magnetic_order": "none"}, "notes_on_the_results": {"notes": ["The slab has no gap, because its faces have states of their own or charge passes between them. Moments or a larger reconstruction could open a gap and lower the energy.", "HSE06 was run on a mesh that is coarse for a slab with no gap, so its band edges are less sure.", "HSE06 changes the step in potential across the face by 0.4 eV, far more than usual, so its band edges are less sure.", "The cut breaks 11.8 Rh–O (2.06 Å), 9.8 Mg–O (2.03 to 2.15 Å) and 2.0 Sn–O (2.03 Å) bonds per nm², for the two new faces together.", "Another cut of this face, which the learned potential puts about as low or lower, wasn't calculated to the end or failed a check."]}, "run_times": {"this_property": ["The learned potential PET-OMat, first guess at the structure, which DFT may not use (10 atoms): 4 s on 4 vCPUs (AMD EPYC).", "The learned potential PET-OMat, screening and relaxations of candidate slabs, 3 runs (at most 128 atoms): from 1.8 min (1 face) to 8.8 min (14 faces) on 16 vCPUs, summing to 12 min.", "r²SCAN single point, 26 runs: from 15 s (20 atoms, 72 k-points) to 15 min (100 atoms, 66 k-points, cell with vacuum) on 16 vCPUs (Intel Xeon), summing to 74 min.", "r²SCAN single point, 5 runs: from 16 s (10 atoms, 112 k-points) to 54 s (20 atoms, 72 k-points) on 4 vCPUs (Intel Xeon), summing to 2.5 min.", "r²SCAN relaxation in a fixed cell, 9 runs (cell with vacuum): from 14 s (30 atoms, 16 k-points, 7 steps) to 11 min (100 atoms, 28 k-points, 8 steps) on 16 vCPUs (Intel Xeon), summing to 22 min.", "r²SCAN single point with band energies (50 atoms, 110 k-points, bands at 38 k-points, cell with vacuum): 5.4 min on 16 vCPUs (Intel Xeon).", "r²SCAN single point with band energies, 2 runs (10 atoms, bands at 1 k-point): 9 s (98 k-points) and 9 s (4×4×4 k-mesh) on 4 vCPUs (Intel Xeon).", "HSE06 single point with band energies (10 atoms, 98 k-points, bands at 4 k-points): 24 s on 16 vCPUs (Intel Xeon).", "HSE06 single point, 3 runs (cell with vacuum): from 1.9 min (30 atoms, 16 k-points) to 7.8 min (60 atoms, 12 k-points) on 16 vCPUs (Intel Xeon), summing to 12 min.", "Together these used 34 vCPU-hours.", "These runs were for 6 cuts of its faces together."]}}